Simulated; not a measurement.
{"material": "Al₀.₈₇₅Ga₀.₁₂₅As/Ge on Al₀.₈₇₅Ga₀.₁₂₅As(110)", "family": "junctions between semiconductors of different families", "design": {"substrate": "Al0.875Ga0.125As", "face": "110", "first": "Al0.875Ga0.125As", "second": "Ge"}, "junction": "Al₀.₈₇₅Ga₀.₁₂₅As/Ge on Al₀.₈₇₅Ga₀.₁₂₅As(110)", "substrate": "Al0.875Ga0.125As", "face": "110", "method": "VASP. Each layer is strained to the substrate's lattice and relaxed in r²SCAN+rVV10. Its band edges are HSE06's, plus the shift that spin–orbit coupling gives the valence edge in r²SCAN. A superlattice of the two, relaxed in r²SCAN, lines them up. An alloy's conduction edge is the centre of its lowest unfolded valley. Its valence edge comes from the centre of its cell's three top levels, split again by the standard three-band formula, with its parents' calculated splitting under this strain and the cell's own strength of spin–orbit coupling.", "check_against_measurements": {"summary": "Against 14 measured junctions between families, the barrier for holes missed by 0.38 eV on average and by up to 0.75. Ten have germanium or its tin alloy as one side, six of them from one laboratory, and all ten steps came out too large in size. Only two join a III–V to a II–VI, and both came out about 0.2 eV too small. The other two, with silicon and copper chloride, came out 0.6 eV too small, and silicon-rich layers were left out of these rules after that was seen. Ten were measured on (001), where the offset depends on the interface's make-up, and all were calculated on (110). Barriers for electrons missed by 0.34 on average, their changes were no better than predicting none, and the gaps weren't scored.", "properties": {"barrier for holes": {"bar": "missed, with values 0.38 eV off on average against a bar of 0.34, though its error in a change is 0.17 where predicting no change has 0.49", "least_change_taken_as_resolved": "0.65 eV"}}, "failed": {"barrier for electrons": "an error in a change of 0.34 eV, against a bar of 0.17 and 0.33 for predicting no change"}}, "limits": "The atoms are at rest and the interfaces abrupt. Each layer is taken as coherent and uniform, whether or not it could be grown so. This method's gaps are mostly too small, by up to about 0.3 eV in cubic III–V compounds, 0.5 in cubic II–VI ones and 0.9 in ZnO, so it can close a narrow gap that is really open. Real interfaces between families mix and dope each other, which is left out. Against the centre of the top levels in cells of 256 atoms, in r²SCAN without spin–orbit coupling, an alloy's valence edge was mostly within 0.04 eV, but up to 0.12 too low in alloys of very unlike anions, whose highest, partly localised level lay up to 0.18 above it. The small cell also mixes the valleys, so the conduction edge can lie 0.3 eV above the cell's lowest level, and is then uncertain by about 0.1.", "definition": "A barrier is the step in energy that a carrier meets in passing from the first layer into the second, as the mean of the superlattice's two interfaces. For electrons it is the second layer's conduction edge less the first's, and for holes the first layer's valence edge less the second's.", "barriers_eV": {"HSE06": {"electrons": -0.125, "holes": -1.196}, "HSE06 with spin–orbit coupling": {"electrons": -0.125, "holes": -1.186}}, "alignment_as_calculated": "of type I, with both carriers in the second layer, though its smaller barrier is near enough to zero for the method's error to change the type", "first_layer": {"material": "Al0.875Ga0.125As", "cell": "one special quasirandom structure of 32 atoms", "unstrained_a_by_Vegards_law_A": 5.664, "mean_strain_in_plane_percent": 0.0, "strain_along_growth_axis_percent": 0.02, "mean_tensile_stress_in_plane_GPa": -0.0, "mean_bond_lengths_A": {"Al–As": 2.452, "Ga–As": 2.455}, "band_gap_eV": {"HSE06": 2.081, "HSE06 with spin–orbit coupling": 1.983}, "HSE06_valleys_above_conduction_edge_eV": {"X": [0.0, 0.0, 0.0], "Δ": [0.12, 0.13, 0.12], "Γ": [0.6], "L": [0.66, 0.65, 0.65, 0.65]}, "splitting_of_top_two_valence_bands_from_its_parents_under_this_strain_eV": 0.0, "small_cells_own_highest_level_above_the_valence_edge_eV": 0.001, "structure_before_relaxing": {"cell_A": [[8.01, 0.0, 0.0], [0.0, 11.328, 0.0], [0.0, 0.0, 8.01]], "symbols": ["Al", "As", "Al", "As", "Al", "As", "Al", "As", "Al", "As", "Al", "As", "Al", "As", "Al", "As", "Al", "As", "Al", "As", "Ga", "As", "Al", "As", "Al", "As", "Al", "As", "Al", "As", "Ga", "As"], "positions_A": [[0.0, 0.0, 1.001], [0.0, 1.416, 3.004], [2.003, 2.832, 3.004], [2.003, 4.248, 1.001], [0.0, 0.0, 5.006], [0.0, 1.416, 7.009], [2.003, 2.832, 7.009], [2.003, 4.248, 5.006], [0.0, 5.664, 1.001], [0.0, 7.08, 3.004], [2.003, 8.496, 3.004], [2.003, 9.912, 1.001], [0.0, 5.664, 5.006], [0.0, 7.08, 7.009], [2.003, 8.496, 7.009], [2.003, 9.912, 5.006], [4.005, 0.0, 1.001], [4.005, 1.416, 3.004], [6.008, 2.832, 3.004], [6.008, 4.248, 1.001], [4.005, 0.0, 5.006], [4.005, 1.416, 7.009], [6.008, 2.832, 7.009], [6.008, 4.248, 5.006], [4.005, 5.664, 1.001], [4.005, 7.08, 3.004], [6.008, 8.496, 3.004], [6.008, 9.912, 1.001], [4.005, 5.664, 5.006], [4.005, 7.08, 7.009], [6.008, 8.496, 7.009], [6.008, 9.912, 5.006]]}, "structure_after_relaxing": {"cell_A": [[8.01, 0.0, 0.0], [0.0, 11.328, 0.0], [0.0, 0.0, 8.011]], "symbols": ["Al", "As", "Al", "As", "Al", "As", "Al", "As", "Al", "As", "Al", "As", "Al", "As", "Al", "As", "Al", "As", "Al", "As", "Ga", "As", "Al", "As", "Al", "As", "Al", "As", "Al", "As", "Ga", "As"], "positions_A": [[0.001, -0.0, 1.0], [-0.001, 1.415, 3.004], [2.002, 2.831, 3.006], [2.003, 4.248, 1.001], [0.001, 0.003, 5.009], [0.0, 1.417, 7.011], [2.002, 2.831, 7.008], [2.002, 4.25, 5.008], [-0.002, 5.665, 1.002], [0.0, 7.081, 3.005], [2.004, 8.497, 3.004], [2.002, 9.912, 1.002], [-0.002, 5.665, 5.006], [0.003, 7.08, 7.009], [2.004, 8.5, 7.011], [2.0, 9.911, 5.007], [4.004, -0.004, 1.0], [4.006, 1.416, 3.002], [6.008, 2.832, 3.006], [6.007, 4.246, 1.002], [4.005, -0.001, 5.009], [4.005, 1.417, 7.012], [6.008, 2.832, 7.008], [6.008, 4.248, 5.007], [4.006, 5.665, 1.002], [4.004, 7.079, 3.004], [6.006, 8.493, 3.003], [6.008, 9.913, 1.004], [4.006, 5.665, 5.006], [4.002, 7.078, 7.01], [6.006, 8.497, 7.01], [6.011, 9.912, 5.004]]}}, "second_layer": {"material": "Ge", "cell": "four atoms", "unstrained_a_by_Vegards_law_A": 5.65, "mean_strain_in_plane_percent": 0.25, "strain_along_growth_axis_percent": -0.05, "mean_tensile_stress_in_plane_GPa": 0.4, "mean_bond_lengths_A": {"Ge–Ge": 2.45}, "band_gap_eV": {"HSE06": 0.761, "HSE06 with spin–orbit coupling": 0.673}, "HSE06_valleys_above_conduction_edge_eV": {"L": [0.0, 0.0, 0.03, 0.03], "Γ": [0.07], "Δ": [0.27, 0.27, 0.28], "X": [0.47, 0.47, 0.46]}, "r2SCAN_splitting_of_top_two_valence_bands_eV": 0.018, "structure_before_relaxing": {"cell_A": [[4.005, 0.0, 0.0], [0.0, 5.664, 0.0], [0.0, 0.0, 3.989]], "symbols": ["Ge", "Ge", "Ge", "Ge"], "positions_A": [[0.0, 0.0, 0.997], [0.0, 1.416, 2.992], [2.003, 2.832, 2.992], [2.003, 4.248, 0.997]]}, "structure_after_relaxing": {"cell_A": [[4.005, 0.0, 0.0], [0.0, 5.664, 0.0], [0.0, 0.0, 3.993]], "symbols": ["Ge", "Ge", "Ge", "Ge"], "positions_A": [[0.0, -0.001, 0.998], [-0.0, 1.417, 2.995], [2.003, 2.831, 2.995], [2.003, 4.249, 0.998]]}}, "superlattice_before_relaxing": {"cell_A": [[8.01, 0.0, 0.0], [0.0, 11.328, 0.0], [0.0, 0.0, 31.996]], "symbols": ["Al", "As", "Al", "As", "Al", "As", "Al", "As", "Al", "As", "Al", "As", "Al", "As", "Al", "As", "Al", "As", "Al", "As", "Ga", "As", "Al", "As", "Al", "As", "Al", "As", "Al", "As", "Ga", "As", "Al", "As", "Al", "As", "Al", "As", "Al", "As", "Al", "As", "Al", "As", "Al", "As", "Al", "As", "Al", "As", "Al", "As", "Ga", "As", "Al", "As", "Al", "As", "Al", "As", "Al", "As", "Ga", "As", "Ge", "Ge", "Ge", "Ge", "Ge", "Ge", "Ge", "Ge", "Ge", "Ge", "Ge", "Ge", "Ge", "Ge", "Ge", "Ge", "Ge", "Ge", "Ge", "Ge", "Ge", "Ge", "Ge", "Ge", "Ge", "Ge", "Ge", "Ge", "Ge", "Ge", "Ge", "Ge", "Ge", "Ge", "Ge", "Ge", "Ge", "Ge", "Ge", "Ge", "Ge", "Ge", "Ge", "Ge", "Ge", "Ge", "Ge", "Ge", "Ge", "Ge", "Ge", "Ge", "Ge", "Ge", "Ge", "Ge", "Ge", "Ge", "Ge", "Ge", "Ge", "Ge", "Ge", "Ge"], "positions_A": [[0.001, 11.328, 1.0], [8.009, 1.415, 3.004], [2.002, 2.831, 3.006], [2.003, 4.248, 1.001], [0.001, 0.003, 5.009], [0.0, 1.417, 7.011], [2.002, 2.831, 7.008], [2.002, 4.25, 5.008], [8.009, 5.665, 1.002], [0.0, 7.081, 3.005], [2.004, 8.497, 3.004], [2.002, 9.912, 1.002], [8.009, 5.665, 5.006], [0.003, 7.08, 7.009], [2.004, 8.5, 7.011], [2.0, 9.911, 5.007], [4.004, 11.324, 1.0], [4.006, 1.416, 3.002], [6.008, 2.832, 3.006], [6.007, 4.246, 1.002], [4.005, 11.327, 5.009], [4.005, 1.417, 7.012], [6.008, 2.832, 7.008], [6.008, 4.248, 5.007], [4.006, 5.665, 1.002], [4.004, 7.079, 3.004], [6.006, 8.493, 3.003], [6.008, 9.913, 1.004], [4.006, 5.665, 5.006], [4.002, 7.078, 7.01], [6.006, 8.497, 7.01], [6.011, 9.912, 5.004], [0.001, 11.328, 9.011], [8.009, 1.415, 11.015], [2.002, 2.831, 11.017], [2.003, 4.248, 9.012], [0.001, 0.003, 13.02], [0.0, 1.417, 15.022], [2.002, 2.831, 15.02], [2.002, 4.25, 13.019], [8.009, 5.665, 9.014], [0.0, 7.081, 11.017], [2.004, 8.497, 11.015], [2.002, 9.912, 9.013], [8.009, 5.665, 13.018], [0.003, 7.08, 15.021], [2.004, 8.5, 15.022], [2.0, 9.911, 13.018], [4.004, 11.324, 9.011], [4.006, 1.416, 11.013], [6.008, 2.832, 11.017], [6.007, 4.246, 9.013], [4.005, 11.327, 13.02], [4.005, 1.417, 15.024], [6.008, 2.832, 15.02], [6.008, 4.248, 13.018], [4.006, 5.665, 9.013], [4.004, 7.079, 11.016], [6.006, 8.493, 11.014], [6.008, 9.913, 9.015], [4.006, 5.665, 13.018], [4.002, 7.078, 15.021], [6.006, 8.497, 15.021], [6.011, 9.912, 13.016], [8.01, 11.327, 17.021], [8.01, 1.417, 19.018], [2.003, 2.831, 19.018], [2.003, 4.249, 17.021], [8.01, 11.327, 21.014], [8.01, 1.417, 23.011], [2.003, 2.831, 23.011], [2.003, 4.249, 21.014], [8.01, 11.327, 25.008], [8.01, 1.417, 27.004], [2.003, 2.831, 27.004], [2.003, 4.249, 25.008], [8.01, 11.327, 29.001], [8.01, 1.417, 30.997], [2.003, 2.831, 30.997], [2.003, 4.249, 29.001], [8.01, 5.663, 17.021], [8.01, 7.081, 19.018], [2.003, 8.495, 19.018], [2.003, 9.913, 17.021], [8.01, 5.663, 21.014], [8.01, 7.081, 23.011], [2.003, 8.495, 23.011], [2.003, 9.913, 21.014], [8.01, 5.663, 25.008], [8.01, 7.081, 27.004], [2.003, 8.495, 27.004], [2.003, 9.913, 25.008], [8.01, 5.663, 29.001], [8.01, 7.081, 30.997], [2.003, 8.495, 30.997], [2.003, 9.913, 29.001], [4.005, 11.327, 17.021], [4.005, 1.417, 19.018], [6.008, 2.831, 19.018], [6.008, 4.249, 17.021], [4.005, 11.327, 21.014], [4.005, 1.417, 23.011], [6.008, 2.831, 23.011], [6.008, 4.249, 21.014], [4.005, 11.327, 25.008], [4.005, 1.417, 27.004], [6.008, 2.831, 27.004], [6.008, 4.249, 25.008], [4.005, 11.327, 29.001], [4.005, 1.417, 30.997], [6.008, 2.831, 30.997], [6.008, 4.249, 29.001], [4.005, 5.663, 17.021], [4.005, 7.081, 19.018], [6.008, 8.495, 19.018], [6.008, 9.913, 17.021], [4.005, 5.663, 21.014], [4.005, 7.081, 23.011], [6.008, 8.495, 23.011], [6.008, 9.913, 21.014], [4.005, 5.663, 25.008], [4.005, 7.081, 27.004], [6.008, 8.495, 27.004], [6.008, 9.913, 25.008], [4.005, 5.663, 29.001], [4.005, 7.081, 30.997], [6.008, 8.495, 30.997], [6.008, 9.913, 29.001]]}, "superlattice_after_relaxing": {"cell_A": [[8.01, 0.0, 0.0], [0.0, 11.328, 0.0], [0.0, 0.0, 31.996]], "symbols": ["Al", "As", "Al", "As", "Al", "As", "Al", "As", "Al", "As", "Al", "As", "Al", "As", "Al", "As", "Al", "As", "Al", "As", "Ga", "As", "Al", "As", "Al", "As", "Al", "As", "Al", "As", "Ga", "As", "Al", "As", "Al", "As", "Al", "As", "Al", "As", "Al", "As", "Al", "As", "Al", "As", "Al", "As", "Al", "As", "Al", "As", "Ga", "As", "Al", "As", "Al", "As", "Al", "As", "Al", "As", "Ga", "As", "Ge", "Ge", "Ge", "Ge", "Ge", "Ge", "Ge", "Ge", "Ge", "Ge", "Ge", "Ge", "Ge", "Ge", "Ge", "Ge", "Ge", "Ge", "Ge", "Ge", "Ge", "Ge", "Ge", "Ge", "Ge", "Ge", "Ge", "Ge", "Ge", "Ge", "Ge", "Ge", "Ge", "Ge", "Ge", "Ge", "Ge", "Ge", "Ge", "Ge", "Ge", "Ge", "Ge", "Ge", "Ge", "Ge", "Ge", "Ge", "Ge", "Ge", "Ge", "Ge", "Ge", "Ge", "Ge", "Ge", "Ge", "Ge", "Ge", "Ge", "Ge", "Ge", "Ge", "Ge"], "positions_A": [[-0.0, 11.287, 1.006], [8.009, 1.337, 3.034], [2.002, 2.745, 3.016], [2.003, 4.194, 1.027], [0.001, -0.072, 5.03], [0.0, 1.347, 7.023], [2.002, 2.76, 7.008], [2.002, 4.177, 5.008], [8.01, 5.623, 1.008], [-0.0, 7.003, 3.035], [2.004, 8.412, 3.013], [2.002, 9.859, 1.025], [8.009, 5.59, 5.027], [0.004, 7.008, 7.023], [2.004, 8.427, 7.009], [2.0, 9.839, 5.008], [4.005, 11.285, 1.007], [4.005, 1.337, 3.031], [6.007, 2.745, 3.015], [6.007, 4.195, 1.027], [4.006, 11.253, 5.03], [4.005, 1.348, 7.026], [6.008, 2.759, 7.007], [6.007, 4.176, 5.007], [4.005, 5.623, 1.006], [4.004, 7.001, 3.034], [6.005, 8.41, 3.014], [6.008, 9.859, 1.027], [4.006, 5.59, 5.027], [4.002, 7.007, 7.023], [6.007, 8.424, 7.012], [6.011, 9.84, 5.007], [0.001, 11.255, 9.017], [8.01, 1.344, 11.018], [2.002, 2.757, 11.001], [2.003, 4.178, 9.004], [-0.0, -0.085, 13.011], [0.001, 1.365, 14.995], [2.001, 2.792, 15.014], [2.002, 4.174, 12.992], [8.009, 5.592, 9.02], [-0.0, 7.009, 11.021], [2.004, 8.421, 10.998], [2.002, 9.841, 9.005], [8.007, 5.581, 13.014], [-0.004, 7.033, 14.997], [2.004, 8.455, 15.017], [1.999, 9.831, 12.991], [4.004, 11.252, 9.017], [4.005, 1.344, 11.015], [6.008, 2.755, 11.0], [6.007, 4.176, 9.005], [4.007, 11.239, 13.014], [4.005, 1.367, 14.996], [6.009, 2.791, 15.015], [6.008, 4.17, 12.991], [4.007, 5.592, 9.019], [4.005, 7.007, 11.02], [6.006, 8.418, 11.002], [6.008, 9.843, 9.011], [4.008, 5.58, 13.014], [4.01, 7.032, 14.998], [6.006, 8.476, 15.044], [6.011, 9.83, 12.994], [8.014, 11.346, 17.059], [8.009, 1.509, 19.007], [2.003, 2.924, 19.017], [2.004, 4.273, 16.979], [8.01, 11.406, 21.001], [8.01, 1.495, 23.001], [2.003, 2.909, 23.015], [2.003, 4.326, 21.018], [8.01, 11.406, 24.998], [8.01, 1.496, 26.994], [2.002, 2.911, 27.013], [2.003, 4.327, 25.012], [8.01, 11.422, 28.996], [8.01, 1.44, 31.036], [2.002, 2.851, 30.954], [2.002, 4.343, 29.007], [8.01, 5.683, 17.057], [8.012, 7.171, 19.006], [2.003, 8.589, 19.021], [2.003, 9.933, 16.981], [8.011, 5.742, 21.001], [8.011, 7.158, 23.0], [2.003, 8.574, 23.015], [2.002, 9.992, 21.02], [8.01, 5.742, 24.999], [8.01, 7.161, 26.995], [2.002, 8.576, 27.013], [2.002, 9.991, 25.013], [8.01, 5.758, 28.996], [8.01, 7.103, 31.036], [2.002, 8.513, 30.953], [2.002, 10.007, 29.008], [4.001, 11.347, 17.056], [4.006, 1.509, 19.006], [6.008, 2.925, 19.019], [6.007, 4.272, 16.981], [4.005, 11.406, 21.0], [4.005, 1.495, 23.0], [6.008, 2.91, 23.015], [6.008, 4.328, 21.02], [4.005, 11.406, 24.999], [4.005, 1.496, 26.995], [6.007, 2.911, 27.013], [6.007, 4.327, 25.013], [4.005, 11.422, 28.997], [4.005, 1.441, 31.037], [6.008, 2.851, 30.954], [6.007, 4.343, 29.007], [4.006, 5.684, 17.059], [4.003, 7.172, 19.006], [6.008, 8.582, 19.021], [6.007, 9.941, 16.991], [4.005, 5.741, 21.001], [4.005, 7.158, 23.0], [6.008, 8.573, 23.014], [6.008, 9.992, 21.018], [4.005, 5.742, 24.999], [4.005, 7.161, 26.994], [6.007, 8.575, 27.013], [6.008, 9.991, 25.012], [4.005, 5.758, 28.995], [4.005, 7.103, 31.035], [6.008, 8.514, 30.954], [6.007, 10.007, 29.008]]}, "run_times": ["r²SCAN+rVV10 relaxation of a strained layer in VASP, 2 runs (4 to 32 atoms): 174 to 317 s each on 16 vCPUs (AMD EPYC).", "r²SCAN and HSE06 levels of a strained layer in VASP, 2 runs (4 to 32 atoms): 241 to 544 s each on 16 vCPUs (Intel Xeon).", "r²SCAN levels of a strained layer, without and with spin–orbit coupling, in VASP, 2 runs (4 to 32 atoms): 56 to 289 s each on 16 vCPUs (AMD EPYC, Intel Xeon).", "r²SCAN relaxation of the superlattice in VASP, 2 runs (128 atoms): 987 to 4,674 s each on 60 vCPUs (AMD EPYC)."]}